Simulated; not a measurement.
{"material": "amorphous As₃₈Ge₃₂Te₃₀", "family": "selector and phase-change alloys", "design": {"base": "As", "second": "Ge", "second_percent": 32, "third": "Te", "third_percent": 30, "fourth": null, "fourth_percent": 0}, "nominal_atomic_percent": {"As": 38.0, "Ge": 32.0, "Te": 30.0}, "method": "One cell of this glass, which learned potentials quenched from the melt and DFT then relaxed. One cell's values scatter about the glass's. The melts were cooled under a load, which was chosen to bring six trial glasses near their measured densities. So fast a quench leaves more disorder than a real glass has, and the composition may really crystallise or unmix. VASP then calculated the cells in r²SCAN+rVV10 at one k-point, without spin. A learned potential proposes how the ions follow a strain or a field, and directions in which it slides are pinned. That can leave one cell's modulus a fifth too high. The moduli are Voigt's averages, an upper bound. Neighbours are counted within 0.4 Å of the sum of their covalent radii but not across four-membered rings, and their means are over the atoms. The mean bond length averages each kind of bond's median. The formation energy is from the elements' crystals and molecules, with no correction. The electrons' responses are plain r²SCAN's. The spectrum is of independent electrons on a finer mesh, with the empty bands raised by HSE06's shift. Tauc's line is fitted where α is 100,000 to 400,000 per cm. The index is at 1550 nm, from that spectrum alone. The index leaves out the defects' absorption, below the Tauc gap or under 0.25 eV in r²SCAN. A nearly gapless cell's index can be a fifth from the others'.", "check_against_measurements": {"summary": "Against measurements on chalcogenide films and glasses, this method's mean error, and its root-mean-square error in a change, were: density 3% low and 4% (32 cases, and 1 with no value); Young's modulus 14% low and 20% (32 cases); index 7% high and 11% (18 cases); dielectric constant κ 4% high and 24% (8 cases, and 2 with no value); Tauc gap 22% low and 29% (27 cases). Over amorphous materials of all sorts, they were 1% high and 2% for 50 bond lengths, and 1% high and 13% for 53 coordination numbers. Between like materials the Tauc gap did no better than predicting no change. There were too few cases to judge dielectric constant κ. No formation energy or thermal conductivity was compared.", "properties": {"density": {"bar": "met", "least_change_taken_as_resolved": "10%"}, "Young's modulus": {"bar": "missed, with an error in a change of 20%, against a bar of 13% and 44% for predicting no change", "least_change_taken_as_resolved": "22%"}, "refractive index": {"bar": "missed, with an error in a change of 11%, against a bar of 3.5% and 22% for predicting no change", "least_change_taken_as_resolved": "13%"}, "mean bond length": {"bar": "missed, with an error in a change of 2.7% among films, against a bar of 2% and 22% for predicting no change", "least_change_taken_as_resolved": "4%"}, "mean coordination number": {"bar": "missed, with an error in a change of 13% (15% among films), against a bar of 10% and 69% for predicting no change", "least_change_taken_as_resolved": "17%"}}, "failed": {"Tauc gap, between like materials": "an error in a change of 29%, against a bar of 9% and 24% for predicting no change"}}, "atoms_in_the_cell": {"As": 38, "Ge": 32, "Te": 30}, "density_g_per_cm3": 5.266, "youngs_modulus_gpa": 35.815, "mean_coordination": 3.02, "mean_bond_length_angstrom": 2.568, "formation_energy_ev_per_atom": 0.079, "bulk_modulus_gpa": 23.764, "shear_modulus_gpa": 14.34, "failures": [], "structure_from_the_learned_potential": {"cubic_cell_side_angstrom": 14.119, "positions_angstrom": {"As": [[9.462, 5.715, 14.036], [9.017, 10.371, 12.408], [2.936, 13.353, 1.212], [11.939, 5.818, 13.997], [10.044, 2.749, 12.422], [8.763, 7.642, 1.364], [0.853, 3.278, 13.402], [6.688, 8.025, 14.11], [12.768, 3.495, 0.456], [11.823, 6.721, 2.898], [7.823, 0.85, 7.004], [13.04, 1.896, 9.976], [4.759, 1.053, 12.421], [11.442, 8.546, 4.543], [11.448, 3.224, 8.64], [5.191, 8.226, 3.365], [10.112, 13.589, 9.567], [7.055, 0.5, 13.179], [12.025, 5.46, 11.535], [6.342, 1.414, 1.3], [12.124, 13.287, 12.835], [12.404, 12.82, 8.975], [12.024, 4.635, 4.289], [8.067, 6.397, 5.105], [2.797, 4.37, 6.636], [10.1, 4.301, 10.497], [7.058, 5.342, 3.061], [3.962, 1.463, 0.608], [6.088, 3.274, 4.162], [8.079, 8.099, 12.051], [7.602, 2.69, 12.124], [0.988, 13.05, 5.076], [1.574, 5.8, 4.655], [11.154, 9.544, 11.382], [4.546, 12.412, 2.84], [13.65, 5.341, 5.986], [0.36, 14.026, 12.923], [8.881, 4.136, 1.739]], "Ge": [[11.194, 0.86, 11.282], [6.649, 8.703, 10.087], [3.761, 10.09, 2.554], [8.193, 2.444, 5.153], [6.066, 6.554, 6.592], [10.358, 9.519, 9.055], [3.907, 11.238, 8.579], [0.78, 11.754, 0.095], [12.006, 10.627, 3.149], [7.0, 3.579, 0.243], [1.742, 13.087, 11.034], [10.834, 14.099, 5.51], [12.47, 11.598, 11.112], [5.65, 5.695, 13.995], [4.59, 8.389, 5.731], [9.878, 9.749, 0.539], [2.187, 5.415, 13.339], [4.099, 12.87, 11.949], [0.996, 3.226, 8.203], [2.156, 8.051, 5.549], [13.815, 3.803, 11.329], [1.296, 0.101, 2.857], [13.423, 7.334, 10.452], [2.324, 2.281, 5.497], [5.26, 4.207, 6.385], [5.349, 10.83, 12.991], [4.454, 1.176, 8.493], [10.211, 1.131, 7.761], [13.754, 4.232, 2.565], [12.809, 7.598, 6.459], [12.73, 12.757, 4.327], [9.022, 8.722, 5.675]], "Te": [[9.708, 11.631, 2.377], [1.641, 12.488, 8.429], [6.136, 3.169, 8.656], [7.372, 9.751, 3.666], [10.071, 1.558, 3.563], [7.162, 6.433, 8.951], [0.315, 6.823, 2.321], [2.486, 1.888, 10.013], [0.047, 1.187, 6.194], [0.712, 10.595, 11.598], [4.313, 5.358, 11.774], [4.022, 9.123, 10.127], [4.227, 0.522, 5.933], [1.191, 5.403, 9.866], [6.372, 12.115, 1.004], [3.212, 9.714, 0.042], [12.968, 14.039, 2.022], [5.029, 10.908, 6.258], [8.599, 12.756, 5.78], [3.536, 5.778, 1.469], [10.846, 7.106, 8.148], [12.52, 9.623, 0.71], [0.69, 7.507, 12.8], [7.95, 10.427, 8.616], [11.776, 10.899, 7.349], [9.194, 4.469, 6.489], [1.457, 9.922, 3.802], [0.745, 8.728, 7.596], [5.547, 13.099, 9.662], [1.938, 2.714, 2.912]]}}, "structure_relaxed_by_dft": {"cubic_cell_side_angstrom": 14.158, "positions_angstrom": {"As": [[9.433, 5.752, 13.999], [9.035, 10.347, 12.441], [2.866, 13.199, 0.988], [11.936, 5.816, 13.933], [9.998, 2.873, 12.47], [8.808, 7.641, 1.395], [0.743, 3.29, 13.466], [6.734, 8.096, 0.061], [12.661, 3.53, 0.391], [11.682, 6.953, 2.917], [7.9, 0.831, 7.109], [13.057, 1.851, 10.158], [4.879, 0.986, 12.292], [11.55, 8.801, 4.538], [11.549, 3.168, 8.743], [5.336, 8.25, 3.347], [10.09, 13.658, 9.744], [7.126, 0.53, 13.207], [12.042, 5.549, 11.489], [6.168, 1.347, 1.232], [11.428, 13.203, 13.128], [12.426, 12.903, 9.298], [11.745, 4.858, 4.176], [8.198, 6.424, 5.134], [2.906, 4.387, 6.514], [10.12, 4.318, 10.489], [7.199, 5.336, 3.09], [3.847, 1.335, 0.35], [6.217, 3.295, 4.195], [8.052, 8.105, 12.098], [7.566, 2.78, 12.152], [1.025, 13.112, 5.095], [1.304, 5.806, 4.389], [11.164, 9.518, 11.426], [4.536, 12.395, 2.65], [13.478, 5.376, 5.833], [13.655, 13.605, 14.017], [8.935, 4.116, 1.691]], "Ge": [[11.141, 0.907, 11.49], [6.673, 8.796, 10.1], [3.844, 10.023, 2.404], [8.259, 2.491, 5.306], [6.159, 6.583, 6.614], [10.349, 9.618, 9.084], [3.906, 11.276, 8.559], [0.322, 11.287, 0.524], [12.39, 10.715, 2.935], [6.931, 3.588, 0.266], [1.578, 13.568, 11.11], [10.983, 14.134, 5.683], [12.409, 11.66, 11.431], [5.667, 5.752, 14.064], [4.58, 8.322, 5.687], [9.934, 9.733, 0.536], [2.193, 5.383, 13.388], [3.987, 12.918, 11.841], [1.166, 3.382, 8.089], [2.128, 7.971, 5.394], [13.831, 3.866, 11.364], [1.52, 0.038, 2.863], [13.479, 7.433, 10.428], [2.535, 2.23, 5.5], [5.365, 4.222, 6.419], [5.384, 10.976, 12.826], [4.582, 1.156, 8.511], [10.27, 1.117, 7.911], [13.674, 4.031, 2.666], [12.802, 7.663, 6.393], [12.767, 12.807, 4.35], [9.117, 8.784, 5.634]], "Te": [[9.969, 11.642, 2.354], [1.617, 12.469, 8.652], [6.327, 3.116, 8.642], [7.496, 9.78, 3.603], [10.152, 1.639, 3.765], [7.205, 6.491, 9.01], [0.099, 6.792, 2.22], [2.626, 2.045, 9.929], [0.202, 1.247, 6.209], [0.714, 10.966, 12.006], [4.339, 5.365, 11.832], [4.036, 9.127, 10.063], [4.428, 0.475, 5.994], [1.209, 5.448, 9.854], [6.421, 12.145, 0.887], [3.481, 9.527, 14.021], [13.09, 0.43, 2.241], [4.864, 10.881, 6.167], [8.698, 12.795, 5.813], [3.533, 5.784, 1.473], [10.897, 7.199, 8.172], [12.491, 9.29, 0.268], [0.876, 7.559, 12.671], [7.943, 10.511, 8.534], [11.972, 11.016, 7.605], [9.224, 4.553, 6.625], [1.536, 9.865, 3.659], [0.778, 8.702, 7.48], [5.603, 13.108, 9.619], [2.646, 2.406, 2.944]]}}, "run_times": ["melt and quench on a learned NEP in LAMMPS, and an anneal on PET-MAD-S 1.6, 6 runs (100 atoms): 740 to 956 s each on 4 vCPUs (AMD EPYC, Intel Xeon).", "r²SCAN+rVV10 relaxation in VASP, 6 runs (100 atoms): 595 to 1,303 s each on 16 vCPUs (AMD EPYC, Intel Xeon).", "r²SCAN response to a field in VASP, with no result, 2 runs: 50 to 3,331 s each on 16 vCPUs (AMD EPYC, Intel Xeon).", "r²SCAN+rVV10 elastic constants in VASP, 6 runs (100 atoms): 600 to 1,079 s each on 16 vCPUs (AMD EPYC, Intel Xeon).", "HSE06 levels in VASP, 4 runs (100 atoms): 143 to 204 s each on 16 vCPUs (AMD EPYC, Intel Xeon).", "r²SCAN optical spectrum in VASP, 4 runs (100 atoms): 357 to 534 s each on 16 vCPUs (AMD EPYC, Intel Xeon).", "r²SCAN response to a field in VASP, 2 runs (100 atoms): 1,459 to 2,982 s each on 16 vCPUs (AMD EPYC, Intel Xeon).", "r²SCAN+rVV10 force constants in VASP, 2 runs (100 atoms): 435 to 467 s each on 16 vCPUs (AMD EPYC)."]}